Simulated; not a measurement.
{"formula": "SrPuO2(SeO3)2", "space_group": "P-1", "property": "relaxed structure and formation energy", "method": {"name": "r²SCAN+U (U = 1 eV on Pu)", "program": "dft", "known_error": "On 18 oxides and halides of Np and Pu in our tests, each left out of the fit of its elements' energies, it missed measured formation enthalpies by 0.04 eV per atom on average, but, partly against estimated enthalpies, it put some halides 0.05 to 0.27 too low."}, "notes": ["The values with spin–orbit coupling rest on a further run, with no atom moved and the spins started along c. All the others leave it out.", "The hull is built from a list of measured and predicted phases of these elements, in the same method. Most of those were relaxed by a learned potential and then loosely by DFT, which in a few left the potential's cell as it was.", "The energies of the metals with a U, and of O₂, F₂ and Cl₂, each have a shift that is fitted to measured formation enthalpies.", "The density takes Pu's mass number as 244.", "A label such as Se1 counts that element's sites, in the structure's order.", "The formation energy is relative to fcc Sr (ferromagnetic in r²SCAN, unlike the real metal; the moments lower that metal by about 8 meV per Sr atom), Pu's fitted energy, trigonal Se and O₂'s fitted energy.", "Our list of phases has no other structure of this formula, so none was compared.", "The moments on plutonium are the spins alone, without the orbital moment, which opposes the spin and is usually as large or larger. The real moments on plutonium, and their order, may be quite different, or they may vanish.", "Plutonium has no stable isotope, so this crystal is radioactive.", "The formation energy isn't corrected for spin–orbit coupling.", "In our tests on NpO₂ and PuO₂, the gap in r²SCAN+U was 0.9 to 1.4 eV too narrow (against the measured gaps in McCleskey et al., J. Appl. Phys. 113, 013515, 2013).", "r²SCAN+U can choose the wrong magnetic order, or give one to a crystal that really has none."], "caution": "Some of these results are doubtful; see the notes after them.", "values": {"formation_energy_eV_per_atom": -2.037, "energy_above_hull_meV_per_atom": 69, "band_gap_eV": 1.57, "gap_is_direct": false, "least_direct_gap_eV": 1.62, "density_g_per_cm3": 5.14, "volume_Å3_per_atom": 16.64, "magnetic_order": "ferromagnetic", "kind_of_order_is_decided_in_this_method": false, "net_moment_μB_per_formula_unit": 2.0, "band_gap_with_spin_orbit_eV": 1.58, "dimensions_of_bonding": 3, "is_polar": false, "nearest_neighbours_Å": {"Se–O": 1.67, "Pu–O": 1.74, "Sr–O": 2.45}, "neighbours": {"Sr": "8 O at 2.45 to 2.84 Å", "Pu": "7 O (2 at 1.74 to 1.76 and 5 at 2.33 to 2.56 Å, the nearest two 179° apart) [distorted PuO₇ pentagonal bipyramid]", "Se1 and Se2": "3 O at 1.67 to 1.78 Å [SeO₃ trigonal pyramid]", "O1": "1 Se at 1.78 Å, 1 Pu at 2.33 Å and 2 Sr at 2.70 and 2.80 Å", "O2": "1 Pu at 1.74 Å", "O3": "1 Se at 1.70 Å, 1 Pu at 2.46 Å and 1 Sr at 2.57 Å", "O4 and O7": "1 Se at 1.67 Å and 2 Sr at 2.45 to 2.53 Å", "O5": "1 Se at 1.69 Å and 1 Pu at 2.34 Å", "O6": "1 Pu at 1.76 Å and 1 Sr at 2.84 Å", "O8": "1 Se at 1.72 Å and 2 Pu at 2.37 and 2.56 Å"}, "shortest_distances_of_other_pairs_Å": {"Sr–Sr": 3.93}, "lowest_mixture_of_other_formulas": [{"formula": "SrSeO4", "space_group": "P2_1/c", "share_of_atoms": 0.5, "formation_energy_eV_per_atom": -1.955, "structure_is_from": "the Materials Project"}, {"formula": "Pu(SeO3)2", "space_group": "P2_1/c", "share_of_atoms": 0.375, "formation_energy_eV_per_atom": -1.806, "structure_is_from": "the Materials Project"}, {"formula": "PuO2", "space_group": "Fm-3m", "share_of_atoms": 0.125, "formation_energy_eV_per_atom": -3.613, "structure_is_from": "the Materials Project"}], "energy_above_that_mixture_meV_per_atom": 69}, "structure": {"cell": {"a": 5.799, "b": 6.77, "c": 11.32, "alpha": 105.06, "beta": 94.89, "gamma": 108.79}, "sites": [["Sr", "2i", 0.1649, 0.2543, 0.4451], ["Pu", "2i", 0.334, 0.7419, 0.835], ["Se", "2i", 0.2032, 0.1963, 0.8777], ["Se", "2i", 0.2235, 0.6916, 0.3436], ["O", "2i", 0.0558, 0.5144, 0.6526], ["O", "2i", 0.0784, 0.6704, 0.9064], ["O", "2i", 0.1646, 0.9783, 0.7516], ["O", "2i", 0.1855, 0.9, 0.4475], ["O", "2i", 0.3816, 0.4133, 0.8386], ["O", "2i", 0.4105, 0.1868, 0.2394], ["O", "2i", 0.419, 0.6191, 0.4253], ["O", "2i", 0.4135, 0.1358, 0.9657]], "relaxed_in": "r²SCAN+U (U = 1 eV on Pu)", "before_relaxation": {"source": "a guess, made by putting other elements into another crystal's structure, and relaxing or resizing it with learned potentials", "space_group": "P-1", "cell": {"a": 5.78, "b": 6.823, "c": 11.409, "alpha": 104.78, "beta": 94.19, "gamma": 109.37}, "sites": [["Sr", "2i", 0.1672, 0.2521, 0.4426], ["Pu", "2i", 0.3275, 0.7411, 0.8386], ["Se", "2i", 0.2008, 0.1881, 0.8754], ["Se", "2i", 0.2226, 0.6885, 0.3431], ["O", "2i", 0.0573, 0.5195, 0.6558], ["O", "2i", 0.0653, 0.6716, 0.9109], ["O", "2i", 0.1702, 0.9764, 0.7492], ["O", "2i", 0.1744, 0.8953, 0.4419], ["O", "2i", 0.3714, 0.4132, 0.8392], ["O", "2i", 0.4141, 0.1932, 0.2388], ["O", "2i", 0.4146, 0.624, 0.4311], ["O", "2i", 0.4187, 0.1333, 0.9611]]}}, "notes_on_the_results": {"notes": ["DFT reaches this structure both by itself and after a learned potential has taken the relaxation's first steps. No distortion of lower symmetry was looked for, except any that an order of spins or orbitals brings, so the crystal may be unstable against one.", "The lowest orders that were compared lie within 1 meV per magnetic atom of each other, so in this method the crystal would order only below about 10 K, if at all, unless other pairs of spins couple more strongly.", "Through its 8 O, Sr shares edges with 3 Sr, 1 Pu and 2 Se, and corners with 2 Pu and 3 Se. Through its 7 O, Pu shares edges with 1 Sr, 1 Pu and 1 Se, and corners with 2 Sr and 3 Se. Through its 3 O, Se1 shares an edge with 1 Pu, and corners with 1 Sr and 2 Pu. Through its 3 O, Se2 shares edges with 2 Sr, and corners with 2 Sr and 1 Pu.", "The relaxed crystal is itself among the listed phases, one built by analogy with a form of SrUSe₂O₈.", "The magnetic order is undecided, since the lowest states are too close to rank with confidence.", "Occupations of the f shells' natural orbitals, out of 1 for each spin, with U = 1 eV on Pu: Pu, majority 0.99 × 2, 0.68, 0.36 × 2, 0.10, 0.08 and minority 0.61, 0.26 × 2, 0.10, 0.07, 0.03, 0.01. These 5f orbitals are found without spin–orbit coupling, which would mix them, so the real states are combinations of them.", "The electrons with a U may settle in several states, and this is the lowest that a search found in this cell.", "The band gap is indirect, from the zone-boundary point k = (0, 0.5, −0.5) to the zone-boundary point k = (0.5, 0, −0.5). Both edges of the gap belong to the majority spin. The least direct gap within one spin lies at a point near k = (0.17, 0.19, −0.44). Here k is in the reciprocal axes of the conventional cell."]}, "run_times": {"relaxation_and_ground_state": ["The learned potential PET-OMat, first guess at the structure, which DFT may not use (24 atoms): 11 s on 4 vCPUs (Intel Xeon).", "r²SCAN+U single point, 33 runs (spin-polarised): from 16 s (24 atoms, 18 k-points, light settings) to 9.3 min (48 atoms, 60 k-points) on 16 vCPUs, summing to 35 min.", "r²SCAN+U single point (24 atoms, 24 k-points, light settings): 63 s on 4 vCPUs (Intel Xeon).", "r²SCAN+U search for the lowest filling of the orbitals, 3 runs (24 atoms, 8 k-points, spin-polarised, light settings): 65 to 69 s each on 4 vCPUs (Intel Xeon), summing to 3.4 min.", "r²SCAN+U relaxation, 2 runs (24 atoms, spin-polarised): 2.0 min (18 k-points, 6 steps) and 4.7 min (24 k-points, 11 steps) on 16 vCPUs (Intel Xeon).", "r²SCAN+U single point with band energies, 4 runs (24 atoms, spin-polarised): from 57 s (18 k-points, bands at 20 k-points) to 2.8 min (120 k-points, bands at 133 k-points) on 16 vCPUs (Intel Xeon), summing to 8.7 min.", "r²SCAN+U+SOC single point with band energies (24 atoms, 18 k-points, bands at 20 k-points): 5.1 min on 16 vCPUs (Intel Xeon).", "Together these used 15 vCPU-hours."]}}